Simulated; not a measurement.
{"formula": "CoRh2S4", "space_group": "Fd-3m", "property": "phonon spectrum", "method": {"name": "harmonic phonons by finite displacements in r²SCAN", "program": "The DFT code for the forces and phonopy 4.13 for the interpolation, with our own scripts for the force constants and sums", "known_error": "In our tests of r²SCAN on magnetic insulators, mostly with a U, the highest optical frequency at Γ, without any longitudinal shift, was typically 1% from the measured one and at worst 35% (17 crystals), and the entropy, which lacks the spins' part, up to 22% too low (4)."}, "notes": ["The force constants are from frozen waves at 3 distinct wavevectors, on a superlattice that is at least 13 Å across.", "The LO–TO splitting is from Born charges and ε∞ found by perturbation theory with PBEsol+U, on the crystal as relaxed in PBEsol+U, with a U of 3.32 eV on Co, so the longitudinal modes and the highest frequency are less sure than the rest.", "The sums over the modes are given whether or not the crystal survives to each temperature, and leave out anharmonicity, thermal expansion and the spins' part.", "An instability between the calculated wavevectors could be missed, as could a weak one to a uniform strain.", "The Debye temperature is that of a Debye spectrum with the same mean frequency, and can lie far from the usual one, which rests on the sound waves.", "The dispersion's lines are in the reciprocal axes of the conventional cell, and run from Γ up to the wave that doubles the primitive cell. A point with * is interpolated, which is least sure for the lowest branches, and can make a real mode imaginary. At ζ = 0 the longitudinal modes have their shift for that direction.", "The remaining notes are on the crystal's structure and ground state.", "r²SCAN's large moments can open a gap in a chalcogenide or pnictide of Fe, Co or Ni that is really a metal, as FeSe is, though a real gap may also be over twice as wide.", "r²SCAN can choose the wrong magnetic order, or give one to a crystal that really has none."], "values": {"has_imaginary_modes": false, "highest_frequency_cm-1": 381, "optical_frequencies_at_gamma_cm-1": [135, 135, 135, 146, 146, 146, 153, 153, 153, 206, 206, 215, 215, 215, 265, 280, 280, 280, 289, 289, 306, 306, 306, 317, 317, 329, 329, 329, 335, 337, 337, 337, 344, 344, 344, 360, 360, 360, 367], "frequencies_at_zone_boundary_cm-1": {"L": [78, 78, 106, 106, 128, 137, 146, 146, 159, 165, 169, 169, 174, 190, 190, 210, 210, 243, 280, 280, 286, 288, 288, 294, 294, 296, 317, 317, 324, 325, 334, 335, 335, 342, 342, 344, 344, 347, 358, 358, 364, 381], "X": [97, 97, 106, 106, 141, 141, 152, 152, 163, 163, 171, 171, 176, 176, 191, 191, 217, 217, 286, 286, 289, 289, 293, 293, 301, 301, 304, 304, 331, 331, 336, 336, 337, 337, 341, 341, 345, 345, 356, 356, 377, 377]}, "dispersion_cm-1": {"(ζ, 0, 0)": {"ζ = 0": [0, 0, 0, 135, 135, 135, 146, 146, 148, 153, 153, 153, 206, 206, 215, 215, 215, 265, 280, 280, 280, 289, 289, 306, 306, 306, 317, 317, 329, 329, 333, 335, 337, 337, 337, 344, 344, 345, 360, 360, 360, 367], "ζ = 1/2*": [53, 53, 90, 129, 129, 143, 146, 149, 149, 156, 156, 156, 195, 204, 206, 206, 209, 249, 280, 280, 285, 288, 290, 302, 304, 304, 309, 309, 330, 330, 330, 337, 339, 339, 339, 342, 342, 345, 358, 358, 368, 374], "ζ = 1": [97, 97, 106, 106, 141, 141, 152, 152, 163, 163, 171, 171, 176, 176, 191, 191, 217, 217, 286, 286, 289, 289, 293, 293, 301, 301, 304, 304, 331, 331, 336, 336, 337, 337, 341, 341, 345, 345, 356, 356, 377, 377]}, "(ζ, ζ, 0)": {"ζ = 0": [0, 0, 0, 135, 135, 135, 146, 146, 148, 153, 153, 153, 206, 206, 215, 215, 215, 265, 280, 280, 280, 289, 289, 306, 306, 306, 317, 317, 329, 329, 333, 335, 337, 337, 337, 344, 344, 345, 360, 360, 360, 367], "ζ = 1/2*": [74, 76, 112, 117, 133, 134, 140, 149, 153, 153, 156, 178, 188, 196, 200, 202, 203, 240, 281, 283, 285, 287, 289, 295, 298, 299, 312, 313, 328, 331, 332, 338, 338, 340, 340, 343, 343, 345, 353, 359, 370, 379], "ζ = 1": [97, 97, 106, 106, 141, 141, 152, 152, 163, 163, 171, 171, 176, 176, 191, 191, 217, 217, 286, 286, 289, 289, 293, 293, 301, 301, 304, 304, 331, 331, 336, 336, 337, 337, 341, 341, 345, 345, 356, 356, 377, 377]}, "(ζ, ζ, ζ)": {"ζ = 0": [0, 0, 0, 135, 135, 135, 146, 146, 148, 153, 153, 153, 206, 206, 215, 215, 215, 265, 280, 280, 280, 289, 289, 306, 306, 306, 317, 317, 329, 329, 333, 335, 337, 337, 337, 344, 344, 345, 360, 360, 360, 367], "ζ = 1/4*": [43, 43, 82, 129, 129, 132, 147, 147, 155, 155, 155, 157, 201, 201, 203, 212, 212, 254, 279, 279, 282, 288, 288, 302, 304, 304, 313, 313, 328, 330, 333, 333, 334, 341, 341, 344, 344, 346, 359, 359, 363, 374], "ζ = 1/2": [78, 78, 106, 106, 128, 137, 146, 146, 159, 165, 169, 169, 174, 190, 190, 210, 210, 243, 280, 280, 286, 288, 288, 294, 294, 296, 317, 317, 324, 325, 334, 335, 335, 342, 342, 344, 344, 347, 358, 358, 364, 381]}}, "density_of_states": {"bin_width_cm-1": 20, "percent_of_modes": [0, 0, 1, 2, 2, 4, 6, 10, 5, 7, 5, 1, 1, 1, 16, 7, 13, 15, 4, 0]}, "mean_frequency_cm-1": 252, "mean_frequency_by_element_cm-1": {"Co": 184, "Rh": 193, "S": 298}, "debye_temperature_of_the_mean_frequency_K": 483, "widest_gap_cm-1": 14, "branch_groups": [{"branches": 18, "range_cm-1": [0, 265], "kinetic_energy_percent": {"Rh": 53, "Co": 29, "S": 19}}, {"branches": 10, "range_cm-1": [279, 317], "kinetic_energy_percent": {"S": 87, "Rh": 11}}, {"branches": 14, "range_cm-1": [324, 381], "kinetic_energy_percent": {"S": 85}}], "zero_point_energy_meV_per_atom": 46.9, "vibrational_free_energy_meV_per_atom": {"50 K": 47, "100 K": 45, "200 K": 34, "298 K": 14, "600 K": -89, "1000 K": -283}, "vibrational_entropy_J_per_K_mol_atoms": {"50 K": 1.2, "100 K": 5.5, "200 K": 15.7, "298 K": 23.9, "600 K": 40.1, "1000 K": 52.6}, "isochoric_heat_capacity_J_per_K_mol_atoms": {"50 K": 3.1, "100 K": 10.2, "200 K": 18.8, "298 K": 21.8, "600 K": 24.1, "1000 K": 24.6}, "isochoric_specific_heat_at_298_K_J_per_g_K": 0.389, "mean_on_site_force_constant_N_per_m": {"Co": 135, "Rh": 264, "S": 178}, "rms_displacement_along_one_axis_at_298_K_Å": {"Co": 0.077, "Rh": 0.063, "S": 0.072}, "rms_displacement_along_one_axis_at_0_K_Å": {"Co": 0.042, "Rh": 0.032, "S": 0.045}}, "structure": {"origin_choice": 2, "cell": {"a": 9.822}, "sites": [["Co", "8a", 0.125, 0.125, 0.125], ["Rh", "16d", 0.5, 0.5, 0.5], ["S", "32e", 0.2589, 0.2589, 0.2589]], "relaxed_in": "r²SCAN", "starting_structure": "a calculated one from the Materials Project"}, "ground_state": {"method": "r²SCAN", "program": "dft", "energy_above_hull_meV_per_atom": 0, "magnetic_order": "antiferromagnetic"}, "notes_on_the_results": {"notes": ["The optical frequencies at Γ are without the shift of the longitudinal modes, which takes none above the highest.", "The zone's boundary is listed only where a wave doubles the cell. The softest mode there has 58% of its kinetic energy on Rh and 33% on S, and moves the atoms mostly across the wavevector. Rh moves furthest.", "The forces are those of its calculated antiferromagnetic order at 0 K."]}, "run_times": {"this_property": ["r²SCAN single point (14 atoms, 6×6×6 k-mesh, spin-polarised): 67 s on 4 vCPUs (AMD EPYC).", "r²SCAN single point, 14 runs (spin-polarised): from 45 s (14 atoms, 6×6×6 k-mesh) to 2.5 min (28 atoms, 108 k-points) on 16 vCPUs (AMD EPYC), summing to 22 min.", "PBEsol+U single point, 5 runs (14 atoms, spin-polarised): from 11 s (3×3×3 k-mesh, light settings) to 30 s (6×6×6 k-mesh) on 4 vCPUs (AMD EPYC), summing to 83 s.", "PBEsol+U search for the lowest filling of the orbitals, 2 runs (14 atoms, 16 k-points, spin-polarised, light settings): 8 to 14 s each on 4 vCPUs (AMD EPYC).", "PBEsol+U relaxation (14 atoms, 5×5×5 k-mesh, spin-polarised, 5 steps): 39 s on 4 vCPUs (AMD EPYC).", "PBEsol+U single point with band energies, 2 runs (14 atoms, 6×6×6 k-mesh, spin-polarised): 35 s (bands at 13 k-points) and 52 s (bands at 30 k-points) on 4 vCPUs (AMD EPYC).", "PBEsol+U DFPT permittivity and Born charges with their ground state (14 atoms, 6×6×6 k-mesh, 10×10×10 k-mesh for the field's response in a reduced basis, spin-polarised): 4.0 min on 16 vCPUs (AMD EPYC).", "phonopy, phonon spectrum and thermal properties from given force constants (14 atoms): 4 s on 4 vCPUs (Intel Xeon).", "phonopy, phonon density of states from given force constants (14 atoms): 3 s on 4 vCPUs (Intel Xeon).", "phonopy, phonon dispersion from given force constants (14 atoms): 2 s on 4 vCPUs (Intel Xeon).", "Together these used 7.2 vCPU-hours."]}}